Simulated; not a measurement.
{"formula": "CsAsSe2", "space_group": "Pbca", "property": "point defect", "of": {"defect": "Sn on As's site"}, "method": {"name": "DD-RSH-CAM supercell at one k-point, with the atoms held where r²SCAN+rVV10 left them after a search in PBEsol, and corrected for its size", "program": "VASP 6.6.1, with our DFT code for the band gap and the permittivities, and pydefect 0.10.1 for the correction", "known_error": "Seventeen donors' levels were 0.19 eV from measured ones on average, but the six deeper than 0.1 eV were 0.4 off and the worst 1.7."}, "notes": ["Charges from +1 to −1 were calculated, in a supercell of 64 atoms whose images lie 11.8 Å apart. There, at one mean-value k-point, away from Γ, VASP relaxed nine defect structures with PBEsol, and then, with r²SCAN+rVV10, the best at each charge that the defect held. A relaxation stops, often at its first step in the second functional, once it is predicted to gain under 4 meV more in the first or 8 meV in the second, and that gain is counted. One that runs out of steps may have up to 50 meV left. The size correction (after Kumagai and Oba) uses a static permittivity of 6.9 to 9.1 by axis.", "Only the nearest neighbours are listed, so longer bonds may be left out.", "The remaining notes are on the crystal's structure and ground state.", "A real form can lie above another if it is made at high pressure or temperature. DFT can also misrank two forms, as r²SCAN puts rutile above anatase, and hcp Co above bcc.", "The gap in r²SCAN+rVV10 is typically 20 to 30% too narrow, by our tests."], "values": {"host_band_gap_eV": 2.51, "stable_charges": [0, -1], "further_charges_may_be_stable": true, "transition_levels": [{"charges": "0/-1", "above_valence_band_eV": 1.09, "below_conduction_band_eV": 1.41}]}, "structure": {"cell": {"a": 6.806, "b": 9.651, "c": 16.533}, "sites": [["Cs", "8c", 0.1352, 0.1953, 0.0767], ["As", "8c", 0.2379, 0.0294, 0.2847], ["Se", "8c", 0.0155, 0.6323, 0.7153], ["Se", "8c", 0.1353, 0.029, 0.4184]], "relaxed_in": "r²SCAN+rVV10", "starting_structure": "a measured one from the Crystallography Open Database"}, "ground_state": {"method": "r²SCAN+rVV10", "program": "our DFT code", "energy_above_hull_meV_per_atom": 7, "magnetic_order": "none"}, "notes_on_the_results": {"notes": ["VASP then ran DD-RSH-CAM on three of the defect's structures and on the perfect cell, with the atoms held. Those are the states that were stable in r²SCAN or might become so, and the hybrid hasn't tested any other charge. The valence-band top is the perfect cell's highest level, moved by r²SCAN's step from its k-point to the true top, and the gap of 2.5 eV is DD-RSH-CAM's by our DFT code. DD-RSH-CAM's share of exact exchange falls from 100% at short range to 18% at long range, which is the inverse of the crystal's electronic permittivity, and is half way between at 0.4 Å.", "As the Fermi level rises through the gap, the defect's charge goes from 0 to −1. (0/−1) lies 1.09 eV above the valence-band top and 1.41 eV below the conduction-band bottom. No positive state was found to be stable in the gap (but no starting structure put a second hole into the first one's distortion).", "Counting from the valence-band top, the study from r²SCAN+rVV10's energies, in HSE06's gap of 2.0 eV, has (0/−1) at 0.85 eV. That puts (0/−1) 1.15 eV below HSE06's conduction-band bottom. That study's energy at a charge of 0 isn't plain r²SCAN's, whose self-interaction tends to spread a carrier. The trapped hole's energy is taken from its orbital, as calculated in the same structure without that carrier.", "At a charge of −1, it has 3 Se at 2.55 to 2.75 Å, where As had 3 Se at 2.32 to 2.46 Å. At a charge of 0, with one unpaired electron and 54% of the atoms' spin on one Sn and one Se, it has 3 Se at 2.48 to 2.64 Å, where As had 3 Se at 2.32 to 2.46 Å.", "With self-interaction taken out, the study in r²SCAN traps a hole 0.85 eV from the valence-band top, at a charge of 0. Methods can differ by half an eV or more on such a carrier, even on one structure.", "The remaining notes are on the crystal's structure and ground state.", "The crystal lies 7 meV per atom above another structure of this formula, a measured one (COD 2208447) in space group P2_1/c."]}, "run_times": {"this_property": ["Our DFT code, r²SCAN DFPT permittivity and Born charges with their ground state (32 atoms, 18 k-points, further k-points of its own for the field's response): 3.6 min on 16 vCPUs (Intel Xeon).", "Our DFT code, RPA@r²SCAN dielectric matrix at one q-point with its ground state (32 atoms, 2 k-points, 4,530 empty bands, 100 eV screening cutoff): 10 min on 16 vCPUs (Intel Xeon).", "Our DFT code, DD-RSH-CAM single point (32 atoms, 6 k-points): 2.4 min on 32 vCPUs (AMD EPYC).", "Our DFT code, DD-RSH-CAM's screened stand-in single point with band energies (32 atoms, 6 k-points, bands at 2 k-points): 7.8 min on 32 vCPUs (Intel Xeon).", "Our DFT code, r²SCAN single point (32 atoms, 12 k-points): 24 s on 4 vCPUs (AMD EPYC).", "Our DFT code, r²SCAN single point (32 atoms, 40 k-points): 21 s on 16 vCPUs (AMD EPYC).", "Our DFT code, r²SCAN single point with band energies, 3 runs (32 atoms): from 23 s (12 k-points, bands at 18 k-points) to 31 s (12 k-points, bands at 39 k-points) on 16 vCPUs, summing to 80 s.", "Our DFT code, HSE06 single point with band energies (32 atoms, 6 k-points, bands at 2 k-points): 4.2 min on 32 vCPUs (Intel Xeon).", "Our DFT code, r²SCAN DFPT Γ-point phonons, permittivity and Born charges with their ground state (32 atoms, 18 k-points, further k-points of its own for the field's response): 8.1 min on 16 vCPUs (Intel Xeon).", "pydefect, finite-size charge corrections, 16 runs: 2 to 7 s each on 4 vCPUs (AMD EPYC), summing to 60 s.", "Its runs, timed or not, include those on the perfect crystal, and the semilocal search for the defect's structures."]}}